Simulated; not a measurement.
{"formula": "ScAu3Zn2", "space_group": "P-3m1", "property": "electric field gradients and quadrupole couplings", "method": {"name": "r²SCAN", "program": "dft", "known_error": "These runs use's own PAW data, which differ from the ground state's."}, "notes": ["The gradients are for atoms at rest. Vzz is the tensor's principal value of largest size. A coupling is the size of eQVzz/h, for the isotope's tabulated quadrupole moment Q (Stone, IAEA, INDC(NDS)-0833, 2021). A site's number counts its element's sites in the structure's order.", "Spin–orbit coupling is left out, which can move the gradients at and beside Au. In our tests it moved some heavy elements' by next to nothing, and Bi's in Bi₂Se₃ by over half."], "caution": "Some of these results are doubtful; see the notes after them.", "structure": {"cell": {"a": 4.527, "c": 11.422}, "sites": [["Sc", "2d", "1/3", "2/3", 0.1725], ["Au", "2c", 0, 0, 0.2721], ["Au", "2d", "1/3", "2/3", 0.4276], ["Au", "2d", "1/3", "2/3", 0.9266], ["Zn", "1a", 0, 0, 0], ["Zn", "1b", 0, 0, 0.5], ["Zn", "2d", "1/3", "2/3", 0.6734]], "relaxed_in": "r²SCAN", "starting_structure": "a calculated one from the Alexandria database"}, "values": {"sites": {"Sc": {"Vzz_1e21_V_per_m2": -0.54, "asymmetry": 0.0, "isotope": "45Sc", "quadrupole_coupling_size_MHz": 2.87, "highest_NQR_line_MHz": 0.615}, "Au1": {"Vzz_1e21_V_per_m2": 5.27, "asymmetry": 0.0, "Vzz_axis": "along c (towards a neighbouring Zn)", "isotope": "197Au", "quadrupole_coupling_size_MHz": 69.7, "highest_NQR_line_MHz": 34.8}, "Au2": {"Vzz_1e21_V_per_m2": 6.07, "asymmetry": 0.0, "Vzz_axis": "along c (along its bonds to Sc and Zn)", "isotope": "197Au", "quadrupole_coupling_size_MHz": 80.3, "highest_NQR_line_MHz": 40.1}, "Au3": {"Vzz_1e21_V_per_m2": 5.76, "asymmetry": 0.0, "Vzz_axis": "along c (along its bonds to Sc and Zn)", "isotope": "197Au", "quadrupole_coupling_size_MHz": 76.2, "highest_NQR_line_MHz": 38.1}, "Zn1": {"Vzz_1e21_V_per_m2": 4.62, "asymmetry": 0.0, "isotope": "67Zn", "quadrupole_coupling_size_MHz": 13.6, "highest_NQR_line_MHz": 4.09}, "Zn2": {"Vzz_1e21_V_per_m2": -0.66, "asymmetry": 0.0, "isotope": "67Zn", "quadrupole_coupling_size_MHz": 1.95, "highest_NQR_line_MHz": 0.584}, "Zn3": {"Vzz_1e21_V_per_m2": 1.32, "asymmetry": 0.0, "isotope": "67Zn", "quadrupole_coupling_size_MHz": 3.9, "highest_NQR_line_MHz": 1.17}}}, "ground_state": {"method": "r²SCAN", "program": "dft", "energy_above_hull_meV_per_atom": 45, "magnetic_order": "none"}, "notes_on_the_results": {"notes": ["At Au1, a coarser mesh of k-points changes the gradient by 13%.", "At Au2, a coarser mesh of k-points changes the gradient by 8%.", "By Löwdin's projections in the DFT code, Au1's d orbitals hold 9.70 electrons, and dxy + dx²−y² − (dxz + dyz)/2 − dz² is −0.01, with z along the axis of Vzz; Au2's d orbitals hold 9.77 electrons, and dxy + dx²−y² − (dxz + dyz)/2 − dz² is +0.02, with z along the axis of Vzz; Au3's d orbitals hold 9.67 electrons, and dxy + dx²−y² − (dxz + dyz)/2 − dz² is +0.01, with z along the axis of Vzz. These counts move charge from anions to cations, so they compare only between sites with like neighbours, and to about 0.03 electron. A positive imbalance makes Vzz more positive, but uneven p orbitals, which aren't counted, often outweigh it.", "The gradient at Au1, Au2 and Au3 is less sure than the known error says. Those of linear gold(I) were 11 to 38% too small, and those of square-planar gold(III) up to 1.9 mm/s off, most of all where the measured one is near zero.", "At Sc, Zn1, Zn2 and Zn3, a coarser mesh of k-points may change the gradient by up to a quarter, or by 0.04 × 10²¹ V/m² where it is small."]}, "run_times": {"this_property": ["r²SCAN single point with electric field gradients (12 atoms, 1,125 k-points): 32 s on 4 vCPUs (AMD EPYC).", "r²SCAN single point with electric field gradients on a coarser k-mesh as a check (12 atoms, 605 k-points): 56 s on 4 vCPUs (Intel Xeon).", "r²SCAN single point (12 atoms, 605 k-points): 32 s on 4 vCPUs (AMD EPYC).", "Together these used 8.0 vCPU-minutes."]}}